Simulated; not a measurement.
{"formula": "Ag3ZrBr2Cl6", "space_group": "C2/m", "property": "electric field gradients and quadrupole couplings", "method": {"name": "r²SCAN+rVV10", "program": "dft", "known_error": "In our tests on 74 crystals, 83 quadrupole couplings of various elements lay typically 10% from the measured ones, and within 25% four times in five, though small ones can be far off."}, "notes": ["The gradients are for atoms at rest. Vzz is the tensor's principal value of largest size. A coupling is the size of eQVzz/h, for the isotope's tabulated quadrupole moment Q (Stone, IAEA, INDC(NDS)-0833, 2021). A site's number counts its element's sites in the structure's order."], "caution": "Some of these results are doubtful; see the notes after them.", "structure": {"cell": {"a": 13.622, "b": 7.475, "c": 5.911, "beta": 93.26}, "sites": [["Ag", "2a", 0, 0, 0], ["Ag", "4f", 0.25, 0.25, 0.5], ["Zr", "2d", 0, 0.5, 0.5], ["Br", "4i", 0.1738, 0, 0.2268], ["Cl", "4i", 0.3629, 0, 0.7543], ["Cl", "8j", 0.0822, 0.2611, 0.7359]], "relaxed_in": "r²SCAN+rVV10", "starting_structure": "a calculated one from the Alexandria database"}, "values": {"sites": {"Ag1": {"Vzz_1e21_V_per_m2": -1.75, "asymmetry": 0.62}, "Ag2": {"Vzz_1e21_V_per_m2": -2.39, "asymmetry": 0.19}, "Zr": {"Vzz_1e21_V_per_m2": -2.39, "asymmetry": 0.94, "isotope": "91Zr", "quadrupole_coupling_size_MHz": 10.2, "highest_NQR_line_MHz": 2.72}, "Br": {"Vzz_1e21_V_per_m2": -29.3, "asymmetry": 0.87, "isotope": "79Br", "quadrupole_coupling_size_MHz": 219, "highest_NQR_line_MHz": 122}, "Cl1": {"Vzz_1e21_V_per_m2": 2.91, "asymmetry": 0.45, "Vzz_axis": "at 23° to its shortest bond (to Zr)", "isotope": "35Cl", "quadrupole_coupling_size_MHz": 5.74, "highest_NQR_line_MHz": 2.97}, "Cl2": {"Vzz_1e21_V_per_m2": -8.37, "asymmetry": 0.52, "Vzz_axis": "at 84° to its shortest bond (to Zr)", "isotope": "35Cl", "quadrupole_coupling_size_MHz": 16.5, "highest_NQR_line_MHz": 8.64}}}, "ground_state": {"method": "r²SCAN+rVV10", "program": "dft", "energy_above_hull_meV_per_atom": 27, "magnetic_order": "none"}, "notes_on_the_results": {"notes": ["By Löwdin's projections, Cl1's p orbital along the axis of Vzz holds 1.77 electrons, and the two across it 1.83 each on average; Cl2's p orbital along the axis of Vzz holds 1.89 electrons, and the two across it 1.78 each on average. These counts move charge from anions to cations, so they compare only between sites with like neighbours, and to about 0.03 electron. In our tests an imbalance of under 0.2 electron followed the gradient poorly.", "At Ag1, Ag2, Zr and Br, a coarser mesh of k-points may change the gradient by up to a quarter, or by 0.04 × 10²¹ V/m² where it is small.", "Where the asymmetry is near 1, Vzz's sign and axis say little.", "The remaining notes are on the crystal's structure and ground state.", "The ground state's Fermi level lies about 0.2 eV below a gap of about 2.1 eV, with 1 hole between them for every 12 atoms.", "By the formula's charges, there are holes on its Ag or its anions, which r²SCAN+rVV10 may spread too far. So the real crystal may have moments or a gap, as most other salts with such holes do in our calculations."]}, "run_times": {"this_property": ["r²SCAN+rVV10 single point with electric field gradients, 2 runs (12 atoms): 29 s (336 k-points) and 44 s (720 k-points) on 16 vCPUs (Intel Xeon).", "r²SCAN+rVV10 single point (12 atoms, 336 k-points): 39 s on 16 vCPUs (Intel Xeon).", "Together these used 30 vCPU-minutes."]}}